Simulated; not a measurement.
{"formula": "Fe2WAl", "space_group": "Fm-3m", "property": "altermagnetism and spin splitting", "method": {"name": "r²SCAN", "program": "dft", "known_error": "Its classing of a given order agreed with a second analysis for all 137 antiferromagnets in our tests, so it is as sure as the calculated order and structure."}, "notes": ["The values leave out spin–orbit coupling.", "The remaining notes are on the crystal's structure and ground state.", "r²SCAN puts the magnetic metals Cr, Fe and Co too low in energy beside many of their compounds, so one that has been made can seem unstable, most of all where that element is among its competing phases.", "r²SCAN can give a metal moments that are too large, or that the real one lacks, and can choose the wrong order."], "caution": "The crystal's structure or ground state is in some doubt; see the notes after the results.", "values": {"is_altermagnet": false, "largest_spin_moment_within_a_sphere_μB": 1.86}, "structure": {"cell": {"a": 5.888}, "sites": [["Fe", "8c", 0.25, 0.25, 0.25], ["W", "4a", 0, 0, 0], ["Al", "4b", 0.5, 0.5, 0.5]], "relaxed_in": "r²SCAN", "starting_structure": "a calculated one from the Materials Project"}, "ground_state": {"method": "r²SCAN", "program": "dft", "energy_above_hull_meV_per_atom": 64, "magnetic_order": "antiferromagnetic"}, "notes_on_the_results": {"notes": ["In the calculated order, spins are opposed in 1/3 of the Fe–Fe pairs at 2.94 Å and in 2/3 at 4.16 Å. The real crystal's pattern can be another.", "It isn't an altermagnet, since a translation takes one spin's atoms to the other's, which makes the two spins' bands the same at every k-point. None of the orders that were searched is one.", "The remaining notes are on the crystal's structure and ground state.", "In its magnetic order, a distortion strains the crystal by up to 1.8%, which is averaged out in the structure that is given."]}}